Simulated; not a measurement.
{"formula": "Li6MoN4", "space_group": "P4_2/nmc", "property": "effective masses", "method": {"name": "r²SCAN without spin–orbit coupling or phonons, as the bare bands' conductivity masses, averaged over each edge's carriers at 300 K", "program": "The DFT code and BoltzTraP2 26.3.1", "known_error": "In our tests against HSE06 with spin–orbit coupling, r²SCAN's mean masses were 8% off for the electrons of 12 semiconductors and 13% off for the holes of nine, which were mostly too light."}, "notes": ["A carrier's mass is the harmonic mean over directions.", "The distance to the next band is the least at one k-point, among the states within 0.1 eV of the edge.", "Coordinates of k are in the reciprocal axes of the conventional cell.", "The remaining notes are on the crystal's structure and ground state.", "The gap in r²SCAN is typically 20 to 30% too narrow, by our tests."], "structure": {"origin_choice": 2, "cell": {"a": 6.632, "c": 4.881}, "sites": [["Li", "4d", 0.25, 0.25, 0.17], ["Li", "8f", 0.5363, 0.4637, 0.25], ["Mo", "2a", 0.75, 0.25, 0.75], ["N", "8g", 0.25, 0.5086, 0.4486]], "relaxed_in": "r²SCAN", "starting_structure": "a calculated one from the Materials Project"}, "values": {"electron_mass_mₑ": 2.1, "electron_masses_by_direction_mₑ": {"in the ab plane": 1.8, "along c": 2.9}, "electron_density_of_states_mass_mₑ": 3.2, "effective_density_of_conduction_states_at_300_K_per_cm3": 1.4e+20, "conduction_bottom_at": "near k = (0, 0, 0.27)", "distance_to_the_next_conduction_band_eV": 0.05, "hole_mass_mₑ": 1.7, "hole_masses_by_direction_mₑ": {"in the ab plane": 1.2, "along c": 8.4}, "hole_density_of_states_mass_mₑ": 2.4, "effective_density_of_valence_states_at_300_K_per_cm3": 9.2e+19, "valence_top_at": "Γ", "distance_to_the_next_valence_band_eV": 0.24}, "ground_state": {"method": "r²SCAN", "program": "dft", "energy_above_hull_meV_per_atom": 0, "magnetic_order": "none"}, "run_times": {"this_property": ["r²SCAN single point with band energies, 3 runs (22 atoms, 48 k-points): from 6 s (bands at 3 k-points) to 10 s (bands at 36 k-points) on 4 vCPUs, summing to 22 s.", "r²SCAN single point with band energies, 4 runs (22 atoms, 48 k-points): from 6 s (bands at 320 k-points) to 8 s (bands at 177 k-points) on 16 vCPUs (AMD EPYC), summing to 28 s.", "BoltzTraP2, band interpolation and Boltzmann transport (22 atoms, 8 bands, 417 irreducible k-points): 14 s on 4 vCPUs (AMD EPYC).", "Together these used 9.9 vCPU-minutes."]}}